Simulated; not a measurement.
{"formula": "C20H32Ag2N6O6P2", "space_group": "P-1", "property": "relaxed structure and formation energy", "method": {"name": "r²SCAN+rVV10", "program": "dft", "known_error": "On molecular and organic crystals with hydrogen in our tests, none with a Hubbard U, it put 14 formation energies 0.1 eV per atom below their measured enthalpies, and made volumes 5% too small, on average. Its competing phases and elements may have used one too. Put on one zero, their energies agreed within 0.13 meV per atom in nine of ten, but about one magnetic run in fifty ended in another state."}, "notes": ["The hull is built from a list of measured and predicted phases of these elements, in the same method. Most of those were relaxed by a learned potential and then loosely by DFT, which in a few left the potential's cell as it was.", "In our tests the cohesive energies of 22 transition metals missed by 0.4 eV per atom on average, and a compound carries its elements' errors in proportion.", "The formation energy leaves out zero-point energy, which matters with so much hydrogen.", "An organic compound can lie far above the hull and still keep, since its bonds change only over high barriers.", "The groups are judged by their atoms' distances, and leave out bonds to metals.", "A label such as C1 counts that element's sites, in the structure's order.", "The formation energy is relative to fcc Ag, graphite, black P (measured enthalpies usually start from red P or else from white P, which lies higher), O₂ molecules, N₂ molecules and H₂ molecules.", "Our list of phases has no other structure of this formula, so none was compared.", "r²SCAN+rVV10 puts Cu's and Ag's filled d levels too high, so such a compound's gap is typically 0.6 to 1.1 eV too narrow, and can close."], "values": {"formation_energy_eV_per_atom": -0.239, "energy_above_hull_meV_per_atom": 270, "cohesive_energy_eV_per_atom": 4.48, "band_gap_eV": 2.59, "gap_is_direct": true, "least_direct_gap_eV": 2.59, "density_g_per_cm3": 2.0, "volume_Å3_per_atom": 8.9, "magnetic_order": "none", "covalent_groups_of_non_metals_per_formula_unit": {"C8H4O4": 1, "C6H12N3P": 2, "H2O": 2}, "dimensions_of_bonding": 2, "is_polar": false, "nearest_neighbours_Å": {"O–H": 0.98, "C–H": 1.08, "C–O": 1.25, "C–C": 1.39, "C–N": 1.45, "C–P": 1.85, "Ag–O": 2.29}, "neighbours": {"Ag": "2 O at 2.29 and 2.42 Å, 1 P at 2.29 Å and 1 N at 2.46 Å [AgO₂PN, with angles of 81 to 137°]", "C1": "3 C (2 at 1.40 and 1 at 1.50 Å)", "C2": "2 O at 1.25 and 1.28 Å (125° apart) and 1 C at 1.50 Å", "C3 and C5": "1 H at 1.08 Å and 2 C at 1.39 to 1.40 Å (C–C–C 120°)", "C4, C6 and C10": "2 H at 1.09 Å (108 to 109° apart), 1 N at 1.46 to 1.48 Å and 1 P at 1.85 Å (N–C–P 112°)", "C7, C8 and C9": "2 H at 1.09 Å (109 to 110° apart) and 2 N at 1.45 to 1.48 Å (N–C–N 113 to 114°)", "P": "3 C at 1.85 Å and 1 Ag at 2.29 Å", "O1": "1 C at 1.28 Å and 2 Ag at 2.29 and 2.42 Å", "O2": "2 H at 0.98 Å (106° apart)", "O3": "1 C at 1.25 Å", "N1 and N3": "3 C at 1.45 to 1.48 Å", "N2": "3 C (1 at 1.47 and 2 at 1.48 Å) and 1 Ag at 2.46 Å", "H1, H2, H3, H4, H7, H8, H9, H10, H11, H12, H13, H14, H15 and H16": "1 C at 1.08 to 1.09 Å", "H5": "1 O at 0.98 Å, facing 1 O at 1.80 Å (O–H···O 176°)", "H6": "1 O at 0.98 Å, facing 1 N at 1.90 Å (O–H···N 175°)"}, "shortest_distances_of_other_pairs_Å": {"Ag–Ag": 3.57}, "lowest_mixture_of_other_formulas": [{"formula": "(NH4)7(HPO4)2(PO4)", "space_group": "P2_1", "share_of_atoms": 0.255, "formation_energy_eV_per_atom": -1.047, "structure_is_from": "the Materials Project"}, {"formula": "C", "share_of_atoms": 0.25}, {"formula": "CH4", "space_group": "I-43m", "share_of_atoms": 0.221, "formation_energy_eV_per_atom": -0.258, "structure_is_from": "the Materials Project"}, {"formula": "NH4PO2N2H4", "space_group": "P2_1/c", "share_of_atoms": 0.206, "formation_energy_eV_per_atom": -0.828, "structure_is_from": "the Materials Project"}, {"formula": "NH3", "space_group": "P2_13", "share_of_atoms": 0.039, "formation_energy_eV_per_atom": -0.365, "structure_is_from": "the Materials Project"}, {"formula": "Ag", "share_of_atoms": 0.029}], "energy_above_that_mixture_meV_per_atom": 270}, "structure": {"cell": {"a": 6.958, "b": 9.715, "c": 10.101, "alpha": 95.13, "beta": 108.65, "gamma": 107.25}, "sites": [["Ag", "2i", 0.0375, 0.4082, 0.3537], ["C", "2i", 0.0518, 0.8791, 0.4566], ["C", "2i", 0.1096, 0.7496, 0.412], ["C", "2i", 0.1601, 0.1381, 0.5557], ["C", "2i", 0.172, 0.1359, 0.1724], ["C", "2i", 0.2113, 0.0184, 0.5125], ["C", "2i", 0.2666, 0.4055, 0.0866], ["C", "2i", 0.3089, 0.1867, 0.982], ["C", "2i", 0.3799, 0.6114, 0.872], ["C", "2i", 0.458, 0.8413, 0.7966], ["C", "2i", 0.464, 0.6271, 0.6556], ["P", "2i", 0.2446, 0.3334, 0.2466], ["O", "2i", 0.0112, 0.3762, 0.5828], ["O", "2i", 0.2516, 0.803, 0.1022], ["O", "2i", 0.2696, 0.7713, 0.3756], ["N", "2i", 0.3174, 0.1093, 0.1025], ["N", "2i", 0.36, 0.6808, 0.7456], ["N", "2i", 0.3991, 0.3462, 0.0276], ["H", "2i", 0.007, 0.0963, 0.0942], ["H", "2i", 0.1037, 0.3755, 0.0068], ["H", "2i", 0.1406, 0.1551, 0.9106], ["H", "2i", 0.1763, 0.0743, 0.2583], ["H", "2i", 0.2644, 0.7956, 0.2003], ["H", "2i", 0.2689, 0.906, 0.0971], ["H", "2i", 0.2854, 0.2454, 0.6003], ["H", "2i", 0.2861, 0.6473, 0.9272], ["H", "2i", 0.3394, 0.5256, 0.1164], ["H", "2i", 0.3141, 0.4922, 0.8354], ["H", "2i", 0.3767, 0.0337, 0.5232], ["H", "2i", 0.3621, 0.8756, 0.8514], ["H", "2i", 0.4036, 0.1532, 0.9259], ["H", "2i", 0.3829, 0.5082, 0.6186], ["H", "2i", 0.4419, 0.6774, 0.5616], ["H", "2i", 0.4524, 0.8946, 0.7053]], "relaxed_in": "r²SCAN+rVV10", "before_relaxation": {"source": "a measured one from the Crystallography Open Database", "space_group": "P-1", "cell": {"a": 6.959, "b": 9.814, "c": 10.297, "alpha": 95.36, "beta": 107.92, "gamma": 106.98}, "sites": [["Ag", "2i", 0.0332, 0.4128, 0.354], ["C", "2i", 0.0516, 0.8791, 0.4587], ["C", "2i", 0.109, 0.7493, 0.416], ["C", "2i", 0.1585, 0.1355, 0.5533], ["C", "2i", 0.1729, 0.1416, 0.178], ["C", "2i", 0.2105, 0.0161, 0.5126], ["C", "2i", 0.2631, 0.4047, 0.0891], ["C", "2i", 0.3084, 0.187, 0.9892], ["C", "2i", 0.3837, 0.6118, 0.8729], ["C", "2i", 0.4591, 0.8371, 0.7943], ["C", "2i", 0.4671, 0.6231, 0.659], ["P", "2i", 0.2443, 0.3369, 0.2473], ["O", "2i", 0.0137, 0.374, 0.5801], ["O", "2i", 0.2529, 0.8012, 0.1095], ["O", "2i", 0.2702, 0.7694, 0.3821], ["N", "2i", 0.3178, 0.1123, 0.1087], ["N", "2i", 0.3611, 0.6776, 0.7469], ["N", "2i", 0.3964, 0.3454, 0.03], ["H", "2i", 0.0239, 0.1043, 0.1104], ["H", "2i", 0.1172, 0.3772, 0.0187], ["H", "2i", 0.1569, 0.158, 0.9266], ["H", "2i", 0.1781, 0.0884, 0.2554], ["H", "2i", 0.264, 0.788, 0.1878], ["H", "2i", 0.266, 0.8864, 0.112], ["H", "2i", 0.2676, 0.2282, 0.5897], ["H", "2i", 0.2951, 0.64, 0.9221], ["H", "2i", 0.3254, 0.5122, 0.1121], ["H", "2i", 0.3264, 0.5046, 0.8429], ["H", "2i", 0.3546, 0.0277, 0.5215], ["H", "2i", 0.3715, 0.8718, 0.8403], ["H", "2i", 0.3886, 0.1538, 0.936], ["H", "2i", 0.3961, 0.5166, 0.6263], ["H", "2i", 0.4487, 0.6682, 0.576], ["H", "2i", 0.4541, 0.882, 0.7117]]}}, "measured": ["Measured at 150 K: a = 6.959 Å, b = 9.814 Å, c = 10.297 Å, α = 95.36°, β = 107.92° and γ = 106.98° (Lis et al., Crystal Growth & Design, 2010; COD 4502115). The relaxed volume is 3.5% smaller. In the measured cell, the relaxed fractional coordinates put every atom but H within 0.08 Å of its measured place, and every H within 0.26 Å. A measured place of H is often rough, above all where it was found with X-rays, which hardly see H and put it too near the atom that it is bonded to."], "notes_on_the_results": {"notes": ["DFT reaches this structure both by itself and after a learned potential has taken the relaxation's first steps. No distortion of lower symmetry was looked for, except any that an order of spins or orbitals brings, so the crystal may be unstable against one.", "Through its 2 O and 1 N, Ag shares an edge with 1 Ag. That count leaves out C and P.", "The strongest bonds, judged by their lengths, form layers and separate H₂O groups, and the shortest contact between those is O–H at 1.80 Å. Between atoms other than H it is O–O at 2.77 Å.", "No moments survive from a start with parallel spins.", "The band gap is direct, at the zone-boundary point k = (0, 0.5, 0). The conduction bands are as low at the zone-boundary point k = (0, 0.5, −0.5), to within 0.01 eV. Here k is in the reciprocal axes of the conventional cell."]}, "run_times": {"relaxation_and_ground_state": ["The learned potential PET-MAD, first guess at the structure, which DFT may not use (68 atoms): 29 s on 4 vCPUs (Intel Xeon).", "r²SCAN+rVV10 single point, 2 runs (68 atoms, 18 k-points, spin-polarised): 20 s each on 16 vCPUs (AMD EPYC).", "r²SCAN+rVV10 relaxation, 4 runs (68 atoms): from 20 s (12 k-points, 6 steps) to 35 s (18 k-points, 12 steps) on 16 vCPUs (AMD EPYC), summing to 1.9 min.", "r²SCAN+rVV10 single point with band energies, 2 runs (68 atoms, 18 k-points): 13 s (bands at 15 k-points) and 41 s (bands at 78 k-points) on 16 vCPUs (AMD EPYC).", "Together these used 57 vCPU-minutes."]}}